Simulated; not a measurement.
{"formula": "CsNiCl3", "space_group": "P6_3/mmc", "property": "lattice thermal conductivity", "of": {"temperature_K": 600}, "method": {"name": "the phonons' Boltzmann equation with three-phonon, four-phonon and isotope scattering but none by spins, and wave-like tunnelling between branches, on forces from r²SCAN+U+rVV10", "program": "The DFT code, phono3py 4.13 and FourPhonon 1.3, with our own scripts for the force constants", "known_error": "In our tests near 300 K, some in PBEsol, crystals that were too anharmonic for this method or had imaginary modes came out at 0.3 to 4 times the measured value."}, "notes": ["Wavevectors q are in the reciprocal axes of the conventional cell.", "The remaining notes are on the crystal's structure and ground state.", "In our tests on five chlorides and bromides, the gap in r²SCAN with a U was up to 1.5 eV too narrow.", "r²SCAN+U+rVV10 can choose the wrong magnetic order, or give one to a crystal that really has none."], "caution": "Some of these results are doubtful; see the notes after them.", "structure": {"cell": {"a": 7.114, "c": 5.914}, "sites": [["Cs", "2c", "1/3", "2/3", 0.25], ["Ni", "2a", 0, 0, 0], ["Cl", "6h", 0.845, 0.69, 0.25]], "relaxed_in": "r²SCAN+U+rVV10 (U = 2.4 eV on Ni)", "starting_structure": "a measured one from the Crystallography Open Database"}, "values": {"conductivity_W_per_m_K": null}, "ground_state": {"method": "r²SCAN+U+rVV10", "program": "dft", "energy_above_hull_meV_per_atom": 0, "magnetic_order": "antiferromagnetic"}, "notes_on_the_results": {"notes": ["The conductivity isn't settled, since in displacements as large as thermal motion's at 600 K the cubic forces are 34.1% of the harmonic ones, and we trust force constants of the lattice at rest only up to 30%. Its phonons' widths are on average 8.0% of their frequencies. The fitted force constants give no imaginary phonon.", "The solution itself came to 0.93 W/(m K), as a mean over directions. That and the figures below may be far off, and count as no values. In our tests, crystals that were too anharmonic mostly came out at 0.4 to 0.9 times their measured conductivities, but CuI at 4 times. The force constants were fitted to the forces in 34 randomly displaced supercells, with Born charges found by perturbation theory with PBEsol+U, on the crystal as relaxed in that, with a U of 6.2 eV on Ni.", "By direction, the solution came to 0.50 W/(m K) in the plane of a and b, and 1.81 along c.", "The forces are those of the antiferromagnetic state that was calculated, at 0 K. Its spins then have less symmetry than the crystal, so the fit averages the force constants over their domains, and misses the harmonic forces by 0.5%. Heat that the spins carry is left out, and so is their scattering of phonons. That scattering would lower the lattice's part, above all where the spins are disordered. In our test at 300 K, MnF₂, MnO and MnTe, and NiO and Fe₂O₃ with a U, came out at 0.7 to 1.4 times their measured conductivities, but Cr₂O₃ at 3.4 times.", "The heat capacity is 1.58 MJ/(m³ K). In displacements as large as classical thermal motion's, the cubic forces are 34% of the harmonic ones. The strongest bonds set that figure, which says little of a loosely held atom. Over all the modes, most of which carry little heat, the phonons' widths are on average 8.0% of their frequencies, and would be 5.2% without four-phonon scattering. Four-phonon collisions make 27% of the scattering of those that carry the heat.", "Half of the heat is carried by phonons below 64 cm⁻¹, and nine tenths below 166, in a spectrum that reaches 283. Half is carried by free paths of over 3.6 nm, in modes that hold 3.8% of the heat capacity. Half is carried by phonons that are faster than 2.1 km/s, and half by those that live longer than 1.5 ps. These medians follow whichever modes still carry the heat, so more scattering can raise them. Those figures are of the mean over directions. In the worst one, half of the heat is carried by modes that hold 0.39% of the heat capacity, and the carriers' velocities have a median component that way of 1.4 km/s, and their lifetimes a median of 4.0 ps. In the best, those are 3.4%, 2.2 km/s and 1.1 ps.", "By frequency, in steps of 25 cm⁻¹ from zero, the shares of the heat are 23, 19, 11, 10, 15, 6, 8, 3 and 3%, with 3% above 225. By branch, counted from the lowest at each wavevector, the first 6 carry 12, 15, 13, 3, 3 and 3%, and the other 24 together 51%.", "These are the 8 modes with the largest shares of the heat on this mesh of 891 wavevectors, each with its number of equivalent wavevectors, its frequency, speed and lifetime, and their joint share: branch 3 at q = (1/9, 0, 0), ×6, 19 cm⁻¹, 3.1 km/s, 16 ps, 4.0%; branch 2 at q = (1/9, 0, 1/11), ×12, 18 cm⁻¹, 2.2 km/s, 14 ps, 2.8%; branch 3 at q = (1/9, 0, 1/11), ×12, 24 cm⁻¹, 3.1 km/s, 6.5 ps, 2.7%; branch 2 at q = (1/9, 0, 0), ×6, 11 cm⁻¹, 1.8 km/s, 32 ps, 2.5%; branch 2 at q = (1/9, 1/9, 1/11), ×12, 23 cm⁻¹, 2.4 km/s, 8.0 ps, 1.5%; branch 11 at q = (1/3, 2/9, 4/11), ×24, 102 cm⁻¹, 3.8 km/s, 1.5 ps, 1.4%; branch 1 at q = (1/9, 0, 1/11), ×12, 13 cm⁻¹, 1.7 km/s, 11 ps, 1.3%; branch 6 at q = (1/3, 2/9, 2/11), ×24, 61 cm⁻¹, 3.3 km/s, 1.7 ps, 1.2%. The modes nearest Γ also stand for the longer waves that the mesh misses, so their shares, and those of the lowest frequencies, depend on the mesh. The four-phonon rates are sampled at random, so the lifetime and share of a mode that is scattered mostly that way can be far off.", "It would be 39% higher without four-phonon scattering, 1% higher with one isotope of each element, and the same by relaxation times, which treat every collision as resisting the flow. Tunnelling between modes gives 15% of it, or 0.14 W/(m K), which is left out of the shares of the heat above. Our own correction for the longest sound waves, which phono3py's mesh samples poorly, gives 6% of the conductivity. In grains of 100 nm, whose walls scatter every phonon, it is 0.87 W/(m K), or 94% as much. That includes 0.14 W/(m K) of tunnelling, which was calculated again with the walls' scattering added to the modes' widths. Of the heat in those grains, tunnelling aside, half is carried below 79 cm⁻¹ and nine tenths below 167, and the lowest three branches carry 36%. With tunnelling, the conductivity within such a grain is 0.44 W/(m K) along a, 0.44 along b and 1.73 along c. Tunnelling isn't calculated again for the mean values without four-phonon scattering and with one isotope of each element, but is held at 0.14 W/(m K).", "By the fitted force constants, the lowest optical mode at Γ is 46 cm⁻¹, moving the atoms mostly along c, with 100% of its kinetic energy on Cs; and the lowest mode of the waves that double the cell, at M, is 32 cm⁻¹, moving the atoms mostly along c, with 50% of its kinetic energy on Cl, 29% on Ni and 21% on Cs. Under 40 cm⁻¹ the fit can be off by tens of cm⁻¹, and can hide a weak instability. A mode can be low because its atoms are heavy, so these shares needn't show which atom is held most loosely.", "At 600 K its phonons are strongly damped. Heat then also shifts their frequencies, which is left out, and can change the value by a third or more.", "A separate calculation of its harmonic spectrum, by frozen waves, found no imaginary mode at its own wavevectors."]}, "run_times": {"this_property": ["Drawing of randomly displaced supercells: 1 s on 4 vCPUs (AMD EPYC).", "r²SCAN+U+rVV10 single point, 38 runs (spin-polarised): from 16 s (60 atoms, 2 k-points) to 83 s (100 atoms, 6 k-points) on 16 vCPUs (AMD EPYC), summing to 20 min.", "PBEsol+U single point (20 atoms, 16 k-points, spin-polarised): 20 s on 4 vCPUs (AMD EPYC).", "PBEsol+U single point (20 atoms, 80 k-points, spin-polarised): 13 s on 16 vCPUs (AMD EPYC).", "PBEsol+U relaxation (20 atoms, 16 k-points, spin-polarised, 5 steps): 13 s on 16 vCPUs (AMD EPYC).", "PBEsol+U single point with band energies, 2 runs (20 atoms, 80 k-points, spin-polarised): 20 s (bands at 28 k-points) and 33 s (bands at 58 k-points) on 16 vCPUs (AMD EPYC).", "PBEsol+U DFPT permittivity and Born charges with their ground state (20 atoms, 16 k-points, 72-point k-mesh for the field's response in a reduced basis, spin-polarised): 4.0 min on 16 vCPUs (AMD EPYC).", "phono3py and FourPhonon, phonon Boltzmann transport with three-phonon scattering and randomly sampled four-phonon processes, after a fit of force constants to given forces (10 atoms, 891 three-phonon q-points): 2.4 min on 16 vCPUs (AMD EPYC).", "Together these used 7.4 vCPU-hours."]}}